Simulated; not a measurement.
{"formula": "DyNi4B", "space_group": "P6/mmm", "property": "phonon-limited electrical resistivity", "method": {"name": "Harmonic phonons and their coupling to the electrons by linear response in r²SCAN, without spin–orbit coupling, and then the Boltzmann equation, whose result our own script scales to the converged plasma energy", "program": "our DFT code", "known_error": "In our tests it gave 0.35 to 1.6 times the measured resistivities of 37 compounds, and typically 0.85 times, but no crystal in those tests has 4f moments."}, "notes": ["The mesh of phonons stands for a supercell 14 Å wide. The electrons' smearing of 0.4 eV, with which the phonons were calculated, can hide a weak charge-density wave. For the sums over the Fermi surface, the phonons and their coupling were interpolated onto a much denser mesh.", "The resistivity that is given without an axis is the inverse of the conductivity's mean over directions, the mean free path is a mean too, and the plasma energy a root mean square.", "The 4f moments of Dy, which would scatter the carriers too, are left out.", "In our tests on 20 superconductors, λ in r²SCAN was typically 1.5 times the value inferred from experiment.", "The remaining notes are on the crystal's structure and ground state.", "Dy is calculated as trivalent, with its 4f electrons held in the core, so their moment and levels are left out. Its PAW file is pslibrary's, regenerated with an added f projector that was set by agreement with VASP."], "caution": "Some of these results are doubtful; see the notes after them.", "values": {"resistivity_300K_microohm_cm": 18, "resistivity_by_axis_300K_microohm_cm": {"a": 29, "c": 10}, "resistivity_rise_300K_percent_per_K": 0.38, "resistivity_77K_microohm_cm": 2.7, "resistivity_of_8nm_wire_along_best_of_three_axes_300K_microohm_cm": 16, "current_weighted_mean_free_path_300K_nm": 9.3, "drude_lifetime_300K_fs": 20, "electronic_thermal_conductivity_by_wiedemann_franz_300K_W_per_m_K": 40, "plasma_energy_eV": 3.7, "plasma_energy_by_axis_eV": {"a": 2.9, "c": 4.9}, "root_mean_square_fermi_speed_1e6_m_per_s": 0.42, "states_of_both_spins_at_fermi_level_per_eV_per_atom": 0.36, "electron_phonon_coupling_lambda": 0.23, "transport_electron_phonon_coupling": 0.23, "phonon_energy_below_which_half_of_the_transport_coupling_lies_meV": 16, "phonon_energy_below_which_half_of_the_resistivity_at_77K_lies_meV": 14}, "structure": {"cell": {"a": 4.93, "c": 6.88}, "sites": [["Dy", "1a", 0, 0, 0], ["Dy", "1b", 0, 0, 0.5], ["Ni", "2c", "1/3", "2/3", 0], ["Ni", "6i", 0.5, 0, 0.2915], ["B", "2d", "1/3", "2/3", 0.5]], "relaxed_in": "r²SCAN", "starting_structure": "a calculated one from the Materials Project"}, "ground_state": {"method": "r²SCAN", "program": "our DFT code", "energy_above_hull_meV_per_atom": 0, "magnetic_order_without_4f_moments": "none"}, "notes_on_the_results": {"notes": ["In μΩ cm, the resistivity is 1207 times the transport coupling, λ_tr, over the square of the plasma energy in eV, times 0.93 for how fully 300 K excites the phonons, and times 0.97 for the rest: the current favours the states that scatter least, and the bands change within kT of the Fermi level. The rise with temperature and the value at 77 K are by Ziman's formula, which at 77 K lay 10 to 80% above the full Boltzmann equation in our tests.", "The wire is a square one along c, the best of three directions at right angles, whose walls scatter every electron diffusely. Wires in other directions may differ: in our two tests on cubic metals, they gave up to 7% more in NiAl, and about twice as much in ReO₃.", "The mean free path isn't scaled to the converged plasma energy, and its convergence with the mesh for the Fermi surface wasn't checked. With an eighth of the points on the mesh for the Fermi surface, the resistivity comes out 1% lower, and the wire's differs by 2%. The full mesh's density of states is within 3% of the converged one. The phonons' own mesh wasn't refined. At q = (0.5, 0, 0) and q = (0.5, 0, 0.5) in the reciprocal axes of the cell that is given, where a distortion would double the primitive cell, the phonons are merely interpolated, so an instability there could be missed."]}, "run_times": {"this_property": ["Our DFT code, r²SCAN single point, 2 runs (12 atoms): 10 s (100 k-points) and 25 s (700 k-points) on 4 vCPUs (Intel Xeon).", "Our DFT code, r²SCAN relaxation (12 atoms, 384 k-points, 2 steps): 8 s on 16 vCPUs (Intel Xeon).", "Our DFT code, r²SCAN DFPT electron–phonon coupling with its ground state, Boltzmann resistivity and Eliashberg equations (12 atoms, 144 k-points, 18-point q-mesh, 3,888-point fine k- and q-mesh): 26 min on 60 vCPUs (Intel Xeon).", "Together these used 26 vCPU-hours."]}}